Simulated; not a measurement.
{"formula": "Ho2Co3Si5", "space_group": "C2/c", "property": "magnetic ground state among collinear orders", "method": {"name": "r²SCAN", "program": "our DFT code", "known_error": "On metals of V to Ni other than oxides and halides in our tests, it told rightly whether a magnet has a net moment or is an antiferromagnet in 82 of 96, made strong magnets' net moments 14% too large on average, and gave moments to 13 of 22 that have no magnetic order. Its competing phases and elements may have used one too. Put on one zero, their energies agreed within 0.13 meV per atom in nine of ten, but about one magnetic run in fifty ended in another state."}, "notes": ["The moments are spins alone, and a site's is that within a sphere whose radius is about 0.4 of its atom's shortest bond.", "A label such as Co1 counts that element's sites, in the structure's order.", "Moments that are too large can reverse the polarisation's sign, as they do in iron.", "Ho is calculated as trivalent, with its 4f electrons held in the core, so their moment and levels are left out. Its PAW file is pslibrary's, regenerated with an added f projector that was set by agreement with VASP.", "In our tests r²SCAN made most magnetic metals' net moments too large, a few by over half. A weak moment can be several times too large, and even a large one may not be real."], "caution": "Some of these results are doubtful; see the notes after them.", "structure": {"cell": {"a": 10.65, "b": 11.324, "c": 5.459, "beta": 118.66}, "sites": [["Ho", "8f", 0.2336, 0.1358, 0.2355], ["Co", "4e", 0, 0.5039, 0.25], ["Co", "8f", 0.0992, 0.1382, 0.6273], ["Si", "4e", 0, 0.0118, 0.25], ["Si", "4e", 0, 0.2693, 0.25], ["Si", "4e", 0, 0.715, 0.25], ["Si", "8f", 0.1623, 0.4007, 0.1646]], "relaxed_in": "r²SCAN", "starting_structure": "a calculated one from the Materials Project"}, "values": {"magnetic_order_without_4f_moments": "ferromagnetic", "kind_of_order_is_decided_in_this_method": false, "net_moment_without_4f_moments_μB_per_formula_unit": 0.69, "magnetisation_without_4f_moments_T": 0.055, "site_moments_without_4f_moments_μB": {"Co1": 0.58, "Co2": 0.11}, "spin_polarisation_at_fermi_level_percent_without_4f_moments": -3, "list_of_orders_from_another_structure_or_filling": [{"order": "parallel spins", "energy_meV_per_magnetic_atom": 0}, {"order": "spins opposed in none of the Co–Co pairs at 2.75 Å and half at 7.31 Å", "energy_meV_per_magnetic_atom": 3.8}, {"order": "spins opposed in none of the Co–Co pairs at 2.75 Å and all at 7.31 Å", "energy_meV_per_magnetic_atom": 9.7}, {"order": "spins opposed in half of the Co–Co pairs at 2.75 Å and none at 7.31 Å (0.5 μB on Co)", "energy_meV_per_magnetic_atom": 29}]}, "ground_state": {"method": "r²SCAN", "program": "our DFT code", "energy_above_hull_meV_per_atom": 0}, "notes_on_the_results": {"notes": ["By their coarse meshes of k-points, the list's energies can be several meV off.", "The runs in the list of orders had another structure, spin state or filling of the orbitals than the ground state, so their energies don't measure the coupling of its spins.", "The polarisation is averaged over about 0.1 eV, and is negative since it favours the minority spin.", "The crystal's relaxation began in space group Ibam with 20 atoms in the primitive cell, and didn't keep that symmetry.", "The magnetic order is undecided, since an order that lay near or below parallel spins in rougher runs has no final run on this structure. The values are for the lowest that has one.", "This is the lowest state found from nine collinear starts. The list's distances and energies, per magnetic atom, are from rougher runs with fewer k-points, on the structure to which parallel spins first relaxed. With the full k-points, and relaxed only where that promised a gain, the best other state of short period lies 57 meV per magnetic atom higher. An order that turns over less often, as with two layers up and two down, lies closer to parallel spins, at +36 meV per magnetic atom with the full k-points, but isn't counted as the best other state. The list leaves out further states, from +32 up. The atoms that count as magnetic here are 1/3 of the Co.", "Parallel spins gain 52 meV per magnetic atom by a distortion that changes the crystal's symmetry, to which an opposed order led.", "Another order, which lay 3.8 meV per magnetic atom above parallel spins in the rougher runs, has no final run on this state's structure. So their lead may be smaller."]}}